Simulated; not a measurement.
{"formula": "PbFeO(BO3)", "space_group": "Pnma", "property": "relaxed structure and ground state", "method": {"name": "PBE0", "program": "dft", "in_general": "The crystal is relaxed with density functional theory in a plane-wave PAW code, using PBE0, a hybrid functional with a quarter of exact exchange, with spin. DFT starts from a learned potential's guess (PET-MAD or PET-OMat) where that lies near the starting structure, and from the starting structure too where the guess goes far. A few collinear magnetic orders are tried wherever a moment survives, and the relaxation keeps the starting symmetry unless such an order lowers it. All this is at 0 K, for perfectly ordered crystals, without zero-point energy, spin–orbit coupling, a Hubbard U or long-range dispersion forces. Here r²SCAN relaxes each crystal first and searches its magnetic orders. PBE0 then relaxes it again on a coarser k-mesh, and its energy is corrected to the usual mesh by the change that r²SCAN shows between the two. In HSE06, where we tested it, that leaves an error of about 2 meV per atom in an insulator, and up to 20 in a metal. Where both functionals give a crystal no moments and a gap of over 0.15 eV, and r²SCAN shows that the coarser mesh displaces its structure, that is corrected in the same way.", "caveats": ["Spin–orbit coupling, which is left out, may narrow this gap. In our tests on 186 insulators with lead, pooled over methods from PBE and r²SCAN to hybrids and G₀W₀, it took 0.3 eV off the gap in the median, and up to 1.4."]}, "values": {"volume_Å3_per_atom": 12.81, "density_g_per_cm3": 6.25, "formation_energy_eV_per_atom": -1.881, "band_gap_eV": 4.3, "least_direct_gap_eV": 4.3, "magnetic_order": "antiferromagnetic", "net_spin_moment_μB_per_formula_unit": 0.0, "largest_atomic_spin_moment_μB": 3.99}, "structure": {"cell": {"a": 7.284, "b": 5.994, "c": 8.216}, "sites": [["Pb", "4c", 0.0839, 0.25, 0.3586], ["Fe", "4a", 0, 0, 0], ["B", "4c", 0.278, 0.25, 0.7663], ["O", "4c", 0.175, 0.25, 0.9062], ["O", "4c", 0.4034, 0.25, 0.3802], ["O", "8d", 0.1683, 0.5516, 0.1959]], "relaxed_in": "PBE0", "starting_structure": "a measured one from the Crystallography Open Database", "before_relaxation": {"space_group": "Pnma", "cell": {"a": 7.009, "b": 5.941, "c": 8.334}, "sites": [["Pb", "4c", 0.0562, 0.25, 0.357], ["Fe", "4a", 0, 0, 0], ["B", "4c", 0.28, 0.25, 0.7657], ["O", "4c", 0.182, 0.25, 0.9106], ["O", "4c", 0.3929, 0.25, 0.3845], ["O", "8d", 0.1697, 0.5494, 0.195]]}}, "measured": ["Measured at an unlisted temperature: a = 7.009 Å, b = 5.941 Å and c = 8.334 Å (Park et al., Chemistry of Materials, 2003; COD 4000265). The relaxed volume is 3.4% larger. In the measured cell, the relaxed fractional coordinates put every atom within 0.20 Å of its measured place."], "notes_on_the_results": {"notes": ["Relaxed PbFeO(BO₃): space group Pnma, 28 atoms in the primitive cell, 12.81 Å³ per atom, 6.25 g/cm³", "Neighbours: Pb has 4 O (3 at 2.33 and 1 at 2.36 Å) [PbO₄, all to one side, with angles of 71, 77, 102 and 128°]. Fe has 6 O (2 at 1.93, 2 at 2.05 and 2 at 2.11 Å) [FeO₆ octahedron, angles 82 to 98°]. B has 3 O (1 at 1.37 and 2 at 1.38 Å). O1 has 1 B at 1.37 Å and 2 Fe at 2.11 Å. O2 has 2 Fe at 1.93 Å (102° apart) and 2 Pb at 2.33 and 2.36 Å. O3 has 1 B at 1.38 Å, 1 Fe at 2.05 Å (B–O–Fe 129°) and 1 Pb at 2.33 Å. The shortest Fe–Fe distance is 3.00 Å, Pb–Fe 3.36 Å and Pb–Pb 3.98 Å.", "Formation energy: −1.881 eV per atom, from fcc Pb (space group Fm-3m), ferromagnetic bcc Fe (space group Im-3m), α-rhombohedral B (space group R-3m) and O₂ molecules.", "Magnetism: antiferromagnetic, with no net moment. Spins are opposed in all of the Fe–Fe pairs at 3.00 Å. The spins form alternating (010) layers, 3.0 Å apart. The moments within atomic spheres, whose radii are about 0.4 of each atom's shortest bond and so grow with it, are Fe ±3.99, O3 ±0.06 μB. r²SCAN searched the magnetic orders from 15 collinear starts, and its best with opposed spins was then relaxed in PBE0, as were parallel spins. In PBE0 it lies 32 meV per Fe below them. In r²SCAN itself, the best order with opposed spins lies 76 meV per Fe below parallel spins.", "r²SCAN had relaxed the crystal to 12.64 Å³ per atom.", "Band gap (PBE0): 4.30 eV, direct, at Γ. The conduction bands are as low at the zone-boundary point k = (0, 0.5, 0), to within 0.01 eV. Spin–orbit coupling, which is left out, may narrow this gap. In our tests on 186 insulators with lead, pooled over methods from PBE and r²SCAN to hybrids and G₀W₀, it took 0.3 eV off the gap in the median, and up to 1.4. On this structure r²SCAN's gap is 1.61 eV, and direct, at the zone-boundary point k = (0, 0.5, 0). Here k is in the reciprocal axes of the conventional cell."]}, "run_times": {"this_calculation": ["The learned potential PET-OMat, first guess at the structure, which DFT may not use (28 atoms): 12 s on 4 vCPUs (Intel Xeon).", "r²SCAN single point, 10 runs (28 atoms): from 9 s (24 k-points, light settings) to 27 s (16 k-points, spin-polarised) on 4 vCPUs (AMD EPYC), summing to 2.9 min.", "r²SCAN single point, 14 runs (spin-polarised): from 6 s (28 atoms, 24 k-points, light settings) to 40 s (28 atoms, 120 k-points) on 16 vCPUs, summing to 3.9 min.", "r²SCAN relaxation, 2 runs (28 atoms, 36 k-points, spin-polarised, 7 steps): 13 to 14 s each on 16 vCPUs (AMD EPYC).", "PBE0 single point, 2 runs (28 atoms, 16 k-points, spin-polarised): 43 to 96 s each on 16 vCPUs.", "PBEsol+U single point, 2 runs (28 atoms, 8 k-points, spin-polarised): 8 to 9 s each on 4 vCPUs (AMD EPYC).", "PBE0 single point, 2 runs (28 atoms, 16 k-points, spin-polarised): 2.8 to 3.2 min each on 16 vCPUs (AMD EPYC).", "PBE0 relaxation, 2 runs (28 atoms, 16 k-points, spin-polarised, 7 steps): 3.4 to 4.5 min each on 16 vCPUs (AMD EPYC).", "r²SCAN single point with band energies, 2 runs (28 atoms, 120 k-points, spin-polarised): 25 s (bands at 61 k-points) and 33 s (bands at 74 k-points) on 16 vCPUs (AMD EPYC).", "PBE0 single point with band energies (28 atoms, 24 k-points, bands at 3 k-points, spin-polarised): 2.8 min on 16 vCPUs (AMD EPYC).", "Together these used 6.7 vCPU-hours."]}}